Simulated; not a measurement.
{"material": "amorphous Ge₁₆In₁₂Se₇₂", "nominal_atomic_percent": {"Ge": 16.0, "In": 12.0, "Se": 72.0}, "how_its_cells_were_made": "A learned potential (a NEP) cooled 6 melts of about 100 atoms (starting temperature 1200 K) at 0.7 K/ps, under 0.3 GPa, and another, PET-MAD, annealed them. VASP, in r²SCAN+rVV10 without spin, then relaxed each glass's atoms and volume at 0 K. The melts were cooled under a load, which was chosen to bring six trial glasses near their measured densities. So fast a quench leaves more disorder than a real glass has, and the composition may really crystallise or unmix.", "cell": "Number 5 of 6. One cell's values scatter about the glass's.", "atoms_in_the_cell": {"Ge": 16, "In": 12, "Se": 72}, "structure": {"method": "A learned potential's quench, last relaxed in r²SCAN+rVV10 by our DFT code.", "cubic_cell_side_angstrom": 14.333, "positions_angstrom": {"Ge": [[9.57, 13.44, 2.83], [11.1, 13.66, 0.14], [5.32, 14.29, 0.6], [0.97, 6.82, 9.49], [6.32, 0.49, 3.94], [7.6, 8.68, 0.91], [11.7, 5.2, 13.98], [6.29, 10.9, 13.51], [8.11, 6.4, 9.41], [7.76, 13.32, 8.86], [9.61, 6.64, 2.22], [5.17, 3.05, 12.55], [3.31, 5.33, 11.57], [0.77, 3.3, 3.09], [13.24, 2.06, 12.79], [8.31, 9.87, 8.42]], "In": [[11.88, 4.82, 4.56], [11.62, 5.76, 8.61], [12.92, 1.07, 5.01], [2.47, 0.18, 2.86], [3.77, 3.81, 5.41], [8.69, 4.94, 12.62], [13.05, 8.96, 7.14], [5.01, 13.55, 11.52], [11.1, 12.33, 6.69], [0.24, 12.26, 5.74], [11.19, 14.08, 10.64], [4.99, 0.66, 7.84]], "Se": [[7.6, 1.91, 5.44], [9.6, 8.27, 9.63], [11.42, 7.09, 6.35], [4.14, 0.46, 4.88], [1.32, 2.85, 5.36], [3.68, 11.34, 4.85], [1.92, 10.68, 13.74], [6.59, 0.71, 10.09], [9.4, 5.02, 3.87], [0.14, 13.62, 3.53], [6.88, 6.32, 11.38], [0.97, 8.86, 2.63], [3.98, 4.73, 13.76], [5.96, 2.94, 6.83], [8.99, 10.71, 6.36], [11.73, 10.8, 8.83], [13.16, 7.73, 9.7], [10.03, 3.76, 0.3], [6.83, 6.87, 7.45], [1.03, 13.82, 11.79], [10.98, 11.87, 1.73], [4.53, 9.21, 4.89], [13.32, 13.98, 7.26], [2.42, 11.48, 6.86], [13.87, 6.43, 4.23], [7.05, 13.19, 13.72], [11.72, 7.04, 1.18], [9.84, 0.04, 8.39], [13.79, 4.04, 13.99], [11.75, 3.05, 6.57], [7.36, 12.71, 3.44], [1.06, 10.89, 1.61], [0.32, 9.47, 12.52], [10.14, 12.71, 12.53], [3.84, 12.76, 1.52], [9.7, 0.87, 1.29], [13.22, 12.11, 10.19], [2.91, 7.67, 3.95], [9.35, 4.48, 8.94], [5.49, 9.76, 1.09], [6.28, 12.88, 7.09], [4.71, 11.01, 11.75], [4.42, 3.6, 10.36], [1.21, 6.15, 7.11], [2.75, 8.39, 9.61], [4.5, 4.42, 2.97], [11.02, 5.96, 11.87], [7.72, 6.29, 0.74], [3.57, 5.76, 7.21], [4.93, 6.68, 3.1], [8.17, 11.46, 10.21], [3.68, 7.65, 11.67], [0.98, 5.14, 11.12], [13.29, 3.77, 8.21], [8.29, 9.67, 13.2], [13.36, 0.12, 14.22], [0.9, 5.58, 2.48], [12.65, 10.66, 5.12], [6.23, 1.71, 1.9], [2.45, 0.75, 8.41], [0.97, 1.84, 11.55], [12.83, 10.92, 12.28], [6.11, 8.98, 8.19], [11.45, 2.21, 11.3], [2.05, 2.25, 1.44], [1.39, 8.63, 6.84], [8.88, 8.84, 2.88], [3.93, 0.99, 13.21], [12.79, 2.73, 2.92], [10.4, 14.31, 4.88], [7.36, 2.61, 12.99], [2.6, 13.32, 9.95]]}}, "density": {"method": "The volume that VASP's r²SCAN+rVV10 gave after the learned potential's quench.", "known_error": "It was about 4% under the measured density in 32 chalcogenide glasses and films.", "g_per_cm3": 4.64}, "thermal_conductivity": {"method": "Calculated by the harmonic theory of Allen and Feldman, in r²SCAN+rVV10 without spin, by our plane-wave PAW DFT code. That relaxed the cell's atoms again at its volume, to 0.003 eV/Å, and found its force constants by perturbation theory, at 300 eV and Γ. They were interpolated to 4×4×4 wavevectors, with the long-ranged forces of the Born charges. A mode's diffusivity sums its couplings to the others by the heat flux, and we gave that sum's delta function a Gaussian's standard deviation of 0.39 meV, which is four spacings of the lower half of the modes. The modes have Bose–Einstein statistics, and the structure is frozen at every temperature. Anharmonicity, the long free paths of sound waves, any electrons' heat and a film's interfaces are left out.", "known_error": "It usually reads low, and it failed its check on changes. For about 35 chalcogenide glasses and films at room temperature, it gave a median of about 0.75 of the measured value, and 0.6 to 1.15 for eight in ten. Most bulk selenides read about 0.7, as did Ge₂Sb₂Te₅, the best-measured film, while one laboratory's films and two Te-rich glasses mostly read high. It followed the changes among bulk Ge–Ga–Se glasses, but among like tellurides it did worse than assuming none. Other temperatures are unchecked, and many such glasses soften or crystallise below 600 K.", "at_300_k_w_per_m_k": 0.153, "along_x_y_and_z_at_300_k_w_per_m_k": [0.147, 0.164, 0.147], "by_temperature_w_per_m_k": {"100 K": 0.137, "150 K": 0.146, "200 K": 0.15, "250 K": 0.151, "300 K": 0.153, "400 K": 0.154, "500 K": 0.154, "600 K": 0.155}}, "dielectric_response": {"method": "Perturbation theory in r²SCAN+rVV10 by our DFT code, on one shifted k-point, with the ions' part from the harmonic modes at Γ. One soft mode can dominate that part in a cell.", "known_error": "These weren't checked against measurements, and defect levels in a quenched cell's gap can inflate them. In 99 chalcogenide cells the electronic constant was a median 6% above that of a method in VASP, and the static one 9%.", "electronic_dielectric_constant": 7.44, "static_dielectric_constant": 12.2, "mean_born_charges_e": {"Ge": 2.5, "In": 3.05, "Se": -1.06}}, "run_times": ["r²SCAN+rVV10 relaxation, perturbation theory with a field and Allen–Feldman sums in our DFT code (100 atoms): 746 s on 16 vCPUs (AMD EPYC)."]}